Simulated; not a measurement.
{"formula": "Hg3ZnS4", "space_group": "P-43m", "property": "point defect", "of": {"defect": "interstitial Hg"}, "method": {"name": "r²SCAN+rVV10 supercell at one k-point, searched from several starting structures in PBEsol, corrected for its size, and set against HSE06's band edges", "program": "VASP 6.6.1, with our DFT code for the band edges and the permittivity, and pydefect 0.10.1 for the correction", "known_error": "This sort of defect wasn't checked systematically, but donors' levels deeper than 0.1 eV were 0.4 eV from measured ones on average, and anion vacancies' 0.6 eV; formation energies were 0.5 eV off for Schottky and Frenkel pairs, nearly all in halides, and a like calculation of neutral oxygen vacancies was 0.8 eV off."}, "notes": ["Charges from +2 to 0 were calculated, in a supercell of 48 atoms whose images lie 10.0 Å apart. There, at one mean-value k-point, away from Γ, VASP relaxed 16 defect structures with PBEsol, and then, with r²SCAN+rVV10, the best at each charge that the defect held. A relaxation stops, often at its first step in the second functional, once it is predicted to gain under 4 meV more in the first or 8 meV in the second, and that gain is counted. One that runs out of steps may have up to 50 meV left. The size correction (after Kumagai and Oba) uses a static permittivity of 18.5, from our DFT code's perturbation theory with r²SCAN. That functional gives this crystal a direct gap of only 0.44 eV, so the permittivity is a rough one, from a coarse k-mesh that avoids the points of high symmetry.", "Only its likeliest places were calculated, so a lower one may have been missed. Only the nearest neighbours are listed, so longer bonds may be left out."], "caution": "Some of these results are doubtful; see the notes after them.", "structure": {"cell": {"a": 5.757}, "sites": [["Hg", "3c", 0, 0.5, 0.5], ["Zn", "1a", 0, 0, 0], ["S", "4e", 0.2343, 0.2343, 0.2343]], "relaxed_in": "r²SCAN+rVV10", "starting_structure": "a calculated one from the Alexandria database"}, "values": {"host_band_gap_eV": 1.04, "stable_charges": [2, 1, 0], "further_charges_may_be_stable": true, "transition_levels": [{"charges": "+2/+1", "above_valence_band_eV": 1.03, "below_conduction_band_eV": 0.01, "kind": "shallow donor"}, {"charges": "+1/0", "above_valence_band_eV": 1.04, "below_conduction_band_eV": 0.0, "kind": "shallow donor"}], "formation_energy_with_fermi_level_at_valence_band_top_eV": {"+2": -0.49, "+1": 0.54, "0": 1.58}, "formation_energy_with_fermi_level_in_mid_gap_eV": 0.55, "growth_for_these_energies": {"favours_the_defect": "most", "chemical_potentials_from_elements_at_0_K_eV": {"Hg": 0.0}, "in_equilibrium_with": ["the phases into which the crystal would decompose, in its place", "elemental Hg"]}, "opposite_growth": {"chemical_potentials_from_elements_at_0_K_eV": {"Hg": -0.48}, "in_equilibrium_with": ["the phases into which the crystal would decompose, in its place", "elemental S", "solid HgS from the Materials Project"], "adds_to_formation_energy_eV": 0.48}}, "ground_state": {"method": "r²SCAN+rVV10", "program": "our DFT code", "energy_above_hull_meV_per_atom": 42, "magnetic_order": "none"}, "notes_on_the_results": {"notes": ["Aligned by the mean electrostatic potential, HSE06's valence-band top lies 0.35 eV below r²SCAN+rVV10's, and its conduction-band bottom 0.30 eV above r²SCAN+rVV10's, whose gap is 0.40 eV with the supercell's settings. These values leave out spin–orbit coupling, which narrows the ground state's gap by 0.04 eV. Unless it is said below, a deep level stays put while those edges move, so its depth changes by that edge's shift.", "The level (+2/+1) is shallow: no deeper state of its electron was found by a search that began in PBEsol, and a hydrogen-like model with a calculated band mass of 0.085 free-electron masses binds it by roughly 0.013 eV. The level (+1/0) is shallow: no deeper state of its electron was found by a search that began in PBEsol, and a hydrogen-like model with a calculated band mass of 0.085 free-electron masses binds it by under 0.01 eV.", "At a charge of +2, it has 4 S at 2.47 to 2.69 Å, and one Zn atom has moved 2.8 Å away from it.", "At a charge of 0 it or the atoms near it can rearrange, but the best such structure that was found misses being stable by 0.65 eV where it comes nearest: it has 6 Hg at 2.90 to 2.98 Å and 4 S at 2.92 Å.", "These energies put the crystal 42 meV per atom above its competing phases of other formulas, so it is taken as level with them, which narrows the chemical potentials' range or fixes them.", "No run was made at a negative charge, since the search stops where PBEsol shows no level of the defect's own for more electrons, so such a state isn't ruled out. At charges of +2 and 0, eight of the structures began with this Hg exchanged with a nearby Zn, or in a further void, between cations. Low-lying results were relaxed at neighbouring charges too. The promising ones were relaxed with r²SCAN+rVV10 too, and were to count only where they lay over 0.05 eV below the best other structure. In VASP's runs with r²SCAN+rVV10, those led to a lower structure than the rest of the search did, by 0.52 eV at +2. At +2 this Hg has taken the place of one Zn, and lies 0.33 Å from that site. So the defect is there really Hg on Zn's site, with an interstitial Zn 3.14 Å away. At +2 that Zn has 4 S at 2.36 to 2.39 Å. No barrier between the forms was calculated, so a higher one may persist, with other levels. With a shallow or a trapped carrier, the defect keeps the form that it has at the charge which binds that carrier. The distortions that might trap a carrier at +2 were sought only on the Hg and the atoms nearest it, which needn't include the displaced Zn. Once this Hg has the site of one Zn, and that atom lies about 4.5 Å away or more, the two are taken as separate defects, and aren't counted here. Those may together cost less.", "With the Fermi level less than 0.25 eV above the valence-band top its energy is below zero, so it would form until it had pushed the Fermi level back.", "The remaining notes are on the crystal's structure and ground state.", "In r²SCAN+rVV10, a gap as narrow as this crystal's is often half the real one, or less."]}, "run_times": {"this_property": ["Our DFT code, r²SCAN single point, 2 runs (8 atoms): 4 s (54 k-points) and 6 s (256 k-points) on 4 vCPUs (AMD EPYC).", "Our DFT code, r²SCAN single point with band energies, 3 runs (8 atoms): from 5 s (128 k-points, bands at 2 k-points) to 12 s (128 k-points, bands at 48 k-points) on 4 vCPUs (AMD EPYC), summing to 25 s.", "Our DFT code, HSE06 single point with band energies (8 atoms, 5×5×5 k-mesh, bands at 2 k-points): 45 s on 16 vCPUs (AMD EPYC).", "Our DFT code, r²SCAN DFPT permittivity and Born charges with their ground state (8 atoms, 54 k-points): 1.7 min on 4 vCPUs (AMD EPYC).", "Our DFT code, r²SCAN DFPT Γ-point phonons with their ground state (8 atoms, 54 k-points): 9.4 min on 4 vCPUs (AMD EPYC).", "pydefect, finite-size charge corrections, 13 runs: 2 to 4 s each on 4 vCPUs (AMD EPYC), summing to 35 s.", "Its runs, timed or not, include those on the perfect crystal, and any on an element, but not those behind its hull of competing phases."]}}